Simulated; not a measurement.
{"formula": "Ti5RhIr4", "space_group": "P4/mmm", "property": "optical response and colour of a metal", "method": {"name": "r²SCAN", "program": "dft", "known_error": "In our tests on 21 metals, its reflectance near 633 nm missed the measured one by 4 percentage points in the median, but by 19 to 28 in copper, TiN and AuAl₂, and in an earlier test by 38 in VN."}, "notes": ["The spectrum is that of independent particles, without local fields or spin–orbit coupling. The free electrons' damping isn't calculated, but taken as 0.1 eV. The transitions between bands are smeared by 0.1 eV, and their lifetimes, which would smooth peaks and dips, are left out.", "A reflectance is a flat surface's at normal incidence, and the colour is that of its mirror reflection in daylight. They and ε are means over polarisations. The film is free-standing and has that mean ε, and the sunlight is AM1.5G. The sphere is far smaller than the wavelength, and a value for a range is a mean over photon energy.", "The lowest plasmon is taken as the first energy at which ε₁ rises through zero with an ε₂ under 2, or under 5 if that zero is sharp. The strongest peak of energy loss can lie far higher. Over 8 eV ε₁ often grazes zero, so the plasmon can be many eV wide, and another zero could have counted. Its energy hasn't been tested against measurement."], "values": {"unscreened_plasma_energy_of_free_electrons_eV": 5.55, "least_unscreened_plasma_energy_over_polarisations_eV": 4.99, "polarisation_of_plasmon_and_onset": "along c", "lowest_plasmon_eV": 12.74, "interband_onset_eV": null, "reflectance_percent": {"450 nm": 54, "550 nm": 54, "633 nm": 53, "650 nm": 53}, "permittivity_at_633_nm": {"ε1": 14, "ε2": 25}, "interband_ε2": {"0.5 eV": 14, "0.75 eV": 10, "1 eV": 15, "1.25 eV": 18, "1.5 eV": 22, "2 eV": 26, "3 eV": 24, "5 eV": 14}, "colour_CIELAB": {"L*": 78, "a*": -1, "b*": 0, "C*": 1}, "sunlight_absorbed_by_an_opaque_piece_percent": 43, "daylight_through_a_10_nm_film_percent": 15, "width_of_hyperbolic_range_eV": 0.0, "absorption_of_a_small_sphere_in_water_um2_per_um3": {"400 to 700 nm": 8.6, "700 to 1350 nm": 5.2}, "mean_interband_ε2_from_800_to_2500_nm": 15}, "structure": {"cell": {"a": 2.928, "c": 17.303}, "sites": [["Ti", "1a", 0, 0, 0], ["Ti", "2g", 0, 0, 0.2007], ["Ti", "2g", 0, 0, 0.4008], ["Rh", "1d", 0.5, 0.5, 0.5], ["Ir", "2h", 0.5, 0.5, 0.1013], ["Ir", "2h", 0.5, 0.5, 0.3011]], "relaxed_in": "r²SCAN", "starting_structure": "a calculated one from the Alexandria database"}, "ground_state": {"method": "r²SCAN", "program": "dft", "energy_above_hull_meV_per_atom": 27, "magnetic_order": "none"}, "notes_on_the_results": {"notes": ["The free electrons' plasma energy is 5.55 eV (5.0 across c and 6.5 along c). The plasmon is given for light polarised along c, where the crystal conducts best. That polarisation's ε₁ first rises through zero at 1.41 eV, but with an ε₂ of 14 that is too damped to count as a plasmon. The lowest zero that is sharp, or has little loss, is the plasmon at 12.74 eV.", "Up to 8 eV, the mean ε₂ of the transitions between bands has a local peak of 30 at 2.2 eV. For light polarised along c, the ε₂ of the transitions between bands is already over 1 at 0.3 eV, the lowest energy that is looked at, so no onset is given. A clear window, in which it stays under 1 just above the plasmon, is looked for only where the plasmon lies under 5 eV.", "At 633 nm, depending on the polarisation, it reflects 55% across c and 48% along c, a contrast of 7 points.", "The absorption of a small sphere of it in water has no strong, clear peak between 0.5 and 5 eV, but rises to 35 μm² per μm³ by 5 eV. The sphere's plasmon needs ε₁ near −3.5 and a small ε₂.", "From 3.05 eV to 3.86 eV, ε₁ is negative for one polarisation and positive for another, and that is the widest of several such stretches. But to count as hyperbolic it has to be larger in size than ε₂ in both, and no such range is 0.05 eV wide. Within that stretch it comes nearest at 3.40 eV, where ε is −6.4 + 23i across c and 8.0 + 28i along c."]}, "run_times": {"this_property": ["r²SCAN single point with independent-particle optics (10 atoms, 484 k-points, 242-point k-mesh for the optics, 173 bands, k·p interpolation between the k-points): 4.2 min on 4 vCPUs (AMD EPYC)."]}}